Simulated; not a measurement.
{"series": "Reduction of Mo(V) with 2 × chloride, at a net charge of q, to Mo(IV), with no proton", "what_changes": "the net charge q, by protons", "about": "These values are gathered from the members' own records, and the series may have further members that aren't given here. A pair of members is compared in the methods that have both. The methods disagree on it if two put it in opposite orders, each by more than any stated margin, and it's otherwise too close to tell if one is within that margin. Signs are counted likewise. A percentage is null where the mean size is within the margin. Agreement between methods doesn't show that they're right.", "quantities": [{"quantity": "standard potential against the hydrogen electrode, in V, with 12 outer waters", "methods_and_checks": ["Single points in def2-TZVPD and SMD water, with any CCSD(T) in a local approximation (DLPNO) and near its basis limit, on B3LYP-D4's structures and vibrations of the lowest forms that a learned potential proposed, at 25 °C. Any CCSD(T) has ωB97M-V's outer waters. All methods share their arrangements, which scatter by about 6 kJ/mol a solute, so small differences between members may be chance. Against 76 potentials that were measured, or follow from measured constants, ωB97M-V's values with 12 outer waters were 0.20 V off on average (34% of their mean size), with a mean error of +0.12. The other methods' average misses were: PBE0-D3(BJ) 0.19, r²SCAN-D4 0.31, CCSD(T) 0.08 (on 12). Between like-charged cases that differ only in the ion or the ligand, the 104 changes were off by 35% of their measured mean size, and 96% of the 83 of 0.2 V or more had the right sign. Within one oxidation state, the 46 changes were off by 14% of their measured mean size, and 100% of the 35 of 0.2 V or more had the right sign. The check of ωB97M-V, whose marks were 0.3 V, 50% and 85%, was passed."], "members": [{"member": "q = 0", "note": "[MoOCl₂(OH)(H₂O)₂] + e⁻ ⇌ [MoCl₂(OH)₃(H₂O)]⁻.", "ωB97M-V": -0.18, "PBE0-D3(BJ)": -0.24, "r²SCAN-D4": -0.43}, {"member": "q = −1", "note": "[MoOCl₂(OH)₂(H₂O)]⁻ + e⁻ ⇌ [MoCl₂(OH)₄]²⁻.", "ωB97M-V": -0.37, "PBE0-D3(BJ)": -0.42, "r²SCAN-D4": -0.62}], "agreement": {"margin": 0.05, "all methods": {"on_each_member's_sign": {"agree": 2, "disagree": 0}, "on_each_pair's_order": {"agree": 1, "disagree": 0}}, "PBE0-D3(BJ) against ωB97M-V": {"on_each_member's_sign": {"agree": 2, "disagree": 0}, "on_each_pair's_order": {"agree": 1, "disagree": 0}, "mean_difference": -0.055, "mean_absolute_difference_as_percent_of_the_mean_size": 20.0, "mean_absolute_difference_in_changes_between_members_as_percent_of_their_mean_size": 5.3}, "r²SCAN-D4 against ωB97M-V": {"on_each_member's_sign": {"agree": 2, "disagree": 0}, "on_each_pair's_order": {"agree": 1, "disagree": 0}, "mean_difference": -0.25, "mean_absolute_difference_as_percent_of_the_mean_size": 90.9, "mean_absolute_difference_in_changes_between_members_as_percent_of_their_mean_size": 0.0}}}, {"quantity": "standard potential against the hydrogen electrode, in V, with no outer waters", "methods_and_checks": ["Single points in def2-TZVPD and SMD water, with any CCSD(T) in a local approximation (DLPNO) and near its basis limit, on B3LYP-D4's structures and vibrations of the lowest forms that a learned potential proposed, at 25 °C. Each species' form was chosen by ωB97M-V, allowing for outer waters, and so needn't be its lowest without them, or in another method. Against 76 potentials that were measured, or follow from measured constants, ωB97M-V's values with no outer waters were 0.47 V off on average (83% of their mean size), with a mean error of +0.43. The other methods' average misses were: PBE0-D3(BJ) 0.36, r²SCAN-D4 0.27, LC-ωPBE-D3(BJ) 0.44, CCSD(T) 0.29 (on 12). Between like-charged cases that differ only in the ion or the ligand, the 104 changes were off by 29% of their measured mean size, and 99% of the 83 of 0.2 V or more had the right sign. Within one oxidation state, the 46 changes were off by 18% of their measured mean size, and 100% of the 35 of 0.2 V or more had the right sign. The check of ωB97M-V, whose marks were 0.3 V, 50% and 85%, was missed."], "members": [{"member": "q = 0", "note": "[MoOCl₂(OH)(H₂O)₂] + e⁻ ⇌ [MoCl₂(OH)₃(H₂O)]⁻.", "ωB97M-V": 0.03, "PBE0-D3(BJ)": -0.22, "r²SCAN-D4": -0.39, "LC-ωPBE-D3(BJ)": -0.09}, {"member": "q = −1", "note": "[MoOCl₂(OH)₂(H₂O)]⁻ + e⁻ ⇌ [MoCl₂(OH)₄]²⁻.", "ωB97M-V": -0.66, "PBE0-D3(BJ)": -0.94, "r²SCAN-D4": -1.12, "LC-ωPBE-D3(BJ)": -0.77}], "agreement": {"margin": 0.05, "all methods": {"on_each_member's_sign": {"agree": 1, "disagree": 0, "too_close_to_tell": 1}, "on_each_pair's_order": {"agree": 1, "disagree": 0}}, "PBE0-D3(BJ) against ωB97M-V": {"on_each_member's_sign": {"agree": 1, "disagree": 0, "too_close_to_tell": 1}, "on_each_pair's_order": {"agree": 1, "disagree": 0}, "mean_difference": -0.265, "mean_absolute_difference_as_percent_of_the_mean_size": 76.8, "mean_absolute_difference_in_changes_between_members_as_percent_of_their_mean_size": 4.3}, "r²SCAN-D4 against ωB97M-V": {"on_each_member's_sign": {"agree": 1, "disagree": 0, "too_close_to_tell": 1}, "on_each_pair's_order": {"agree": 1, "disagree": 0}, "mean_difference": -0.44, "mean_absolute_difference_as_percent_of_the_mean_size": 127.5, "mean_absolute_difference_in_changes_between_members_as_percent_of_their_mean_size": 5.8}, "LC-ωPBE-D3(BJ) against ωB97M-V": {"on_each_member's_sign": {"agree": 1, "disagree": 0, "too_close_to_tell": 1}, "on_each_pair's_order": {"agree": 1, "disagree": 0}, "mean_difference": -0.115, "mean_absolute_difference_as_percent_of_the_mean_size": 33.3, "mean_absolute_difference_in_changes_between_members_as_percent_of_their_mean_size": 1.4}}}]}